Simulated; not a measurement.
{"material": "amorphous SiO₂/largely crystalline HfO₂ with an oxide layer of 50% Ge and 50% Rb, at 3.6×10¹⁴ cations/cm²", "family": "thinner and thicker dipole layers between amorphous silica and largely crystalline hafnia", "design": {"dopant": "Rb", "codopant": "Ge", "share": 50, "cations": 4}, "added_cations_1e14_per_cm2": {"Ge": 1.81, "Rb": 1.81}, "method": "Learned potentials made this structure. NEP89 quenched the two films, and PET-MAD relaxed them, and then, with every mass set to 25 u, melted the middle of the stack at 5000 K, held it at 3200 K for 4.5 ps, cooled it to 1400 K in 9 ps and then to 100 K, and relaxed it. r²SCAN at 500 eV (PAW, Γ point, dipole correction) then relaxed it for up to 12 steps, towards 0.12 eV/Å. Atoms tagged 0 stayed where the potentials put them, and those tagged 2 moved as one body. The undoped stacks' and crystalline oxides' values were calculated beforehand in the DFT code, with the same PAW files. A threshold shift is the vacuum step of a blank, which is the same stack with a layer of HfO₂, less this stack's. The blank's layer has as many cations as this one. What HSE06 adds to the blank is taken from a blank with eight. No cell was tested for whether bonds still join the silica to the hafnia.", "check_against_measurements": "At this dose the method failed its check. With La, Al and Y, mean shifts from the blank were 0.165 V off, where predicting no shift gives 0.166, though the three came out in the measured order. From the stack with no layer, which wasn't the check's zero, they were 0.05 V off. The measured values were interpolated or scaled from other doses, and the other elements and quantities are unchecked at this one. No measured shift was compared for Ge. No measured shift was compared for Rb.", "limits": "There is no silicon channel, gate metal or fixed charge, and the layer was put at the interface by hand. The potentials have no explicit long-range electrostatics. PET-MAD's energies favour large dipoles more than r²SCAN's do, so it probably exaggerates differences between layers. The slab's free faces can set its gap. The melt's height is fixed by an assumed volume for each oxide, which the added thickness mostly repeats.", "note": "This is one small glass. Its step scatters from glass to glass by 0.6 to 1.2 V, depending on the layer, so only the mean of many is a prediction. A state's shares are as the DFT code divides it among the atoms, and another division would give other shares.", "zero_of_the_shifts": "The blank only adds HfO₂ to HfO₂, which should shift nothing, yet its vacuum step lies 0.21 ± 0.05 V from that of the stack with no layer, for an unknown cause. So the zero of these shifts is unsure by about that much, and those from the blank were mostly more negative than the measured ones.", "threshold_shift_of_all_cells_V": {"mean": -0.811, "standard_error": 0.086, "cells": 125, "mean_from_the_stack_with_no_layer": -0.596}, "r2SCAN": {"vacuum_step_hafnia_less_silica_eV": -1.573, "slab_gap_eV": 3.956, "highest_filled_state_shares": {"Si": 0.0, "O": 0.95, "Hf": 0.05, "Ge": 0.0, "Rb": 0.0}, "lowest_empty_state_shares": {"Si": 0.01, "O": 0.45, "Hf": 0.46, "Ge": 0.08, "Rb": 0.01}, "threshold_shift_V": -0.013, "largest_force_left_eV_per_angstrom": 0.036, "dopants": {"Ge": {"effective_coordination_number": 3.9, "oxygen_bond_angstrom": 1.754, "share_of_its_oxygens_on_Si": 0.12, "share_of_its_oxygens_on_Hf": 0.88}, "Rb": {"effective_coordination_number": 6.06, "oxygen_bond_angstrom": 3.01, "share_of_its_oxygens_on_Si": 0.54, "share_of_its_oxygens_on_Hf": 0.46}}, "Si_O_Si_bridges": 47, "oxygens_on_one_Si": 3, "O_O_bonds": 0}, "structure_from_the_learned_potentials": {"cell_angstrom": [10.5, 10.5, 28.0], "elements": "Si Si Si Si O Si O O O O O O O O Si O Si O O O O Si Si O Si O Si Si O Si O Si O O Si O O Si Si O Si O O O Si O Si O O O O O O O O Si O O O Si O O O O O O Si O O O Si O O O O Hf Hf Hf O O Hf O Hf O Hf O O Hf O O Hf Hf O O Hf Hf O O Hf Hf O O O O Hf O O Hf O Hf O O Hf O O O O O O O Hf O O O O Hf Hf O O O O O Hf Hf O O O O O O O O Hf Hf O Ge Rb Rb O O Ge O O", "tags": "101101010100101010011001100100000010100100011100110111110010110101011110122222222111122111122121111111221112212121212212111211212211122212122222111111111", "positions_angstrom": [[5.257, 10.198, 11.721], [0.029, 0.477, 6.268], [3.912, 2.283, 11.947], [1.867, 2.336, 9.906], [0.359, 4.674, 5.628], [9.385, 2.668, 11.063], [9.82, 3.483, 7.65], [8.68, 1.307, 11.583], [0.684, 6.24, 7.838], [6.826, 9.904, 11.931], [0.181, 1.954, 5.616], [3.672, 9.9, 7.92], [10.051, 7.646, 9.978], [10.15, 7.222, 5.639], [4.25, 3.96, 9.549], [7.643, 7.976, 5.717], [10.285, 6.261, 9.201], [6.54, 6.491, 7.515], [8.519, 3.264, 5.348], [4.985, 10.373, 10.134], [1.555, 9.143, 12.006], [5.299, 6.483, 8.527], [2.772, 0.63, 7.318], [3.338, 3.027, 13.301], [8.27, 10.288, 11.247], [7.267, 3.893, 7.57], [9.726, 9.904, 8.788], [2.443, 4.27, 13.896], [4.418, 3.445, 8.019], [9.18, 8.419, 6.144], [9.658, 9.838, 5.468], [4.358, 3.107, 6.449], [4.987, 6.878, 5.437], [2.139, 1.494, 8.546], [1.242, 6.04, 11.709], [1.559, 10.446, 6.476], [3.001, 8.627, 9.96], [0.732, 6.16, 6.208], [6.57, 6.749, 5.927], [5.333, 8.006, 9.091], [3.713, 6.039, 6.099], [9.44, 8.628, 7.763], [3.912, 6.239, 7.703], [4.789, 3.137, 10.876], [4.283, 9.226, 9.219], [4.256, 8.999, 12.27], [8.556, 4.02, 8.525], [9.779, 0.637, 7.712], [4.822, 1.055, 12.511], [0.195, 7.135, 12.265], [2.232, 6.563, 5.706], [0.324, 2.449, 10.333], [5.133, 5.34, 9.674], [9.308, 9.284, 12.014], [8.39, 3.254, 9.922], [0.116, 8.63, 11.23], [7.074, 5.351, 5.277], [8.817, 5.601, 8.848], [9.5, 3.608, 12.377], [9.993, 3.36, 6.039], [0.664, 5.435, 10.312], [2.638, 1.637, 11.177], [3.708, 4.437, 5.751], [0.346, 9.861, 9.948], [3.584, 1.677, 6.36], [1.567, 4.778, 12.65], [7.146, 3.866, 5.945], [2.63, 3.789, 9.743], [2.718, 6.783, 11.679], [8.306, 10.077, 9.644], [2.903, 8.386, 11.544], [5.812, 2.971, 5.715], [0.677, 0.233, 19.013], [0.78, 6.622, 22.67], [7.784, 6.622, 22.663], [4.283, 0.003, 21.193], [6.033, 2.667, 22.293], [7.783, 0.005, 21.194], [6.033, 4.138, 20.9], [9.535, 6.666, 20.708], [9.532, 2.667, 22.3], [1.069, 7.848, 18.305], [4.392, 9.359, 17.586], [7.931, 2.966, 18.811], [0.638, 9.534, 17.385], [6.034, 6.666, 20.708], [9.534, 4.138, 20.909], [5.849, 6.597, 18.587], [3.588, 7.604, 16.516], [3.534, 5.316, 14.504], [9.742, 3.42, 14.322], [7.784, 5.253, 21.19], [7.779, 3.815, 22.72], [0.9, 5.442, 19.059], [0.783, 5.255, 21.196], [7.914, 4.18, 17.003], [4.229, 0.168, 19.1], [4.224, 2.662, 18.633], [0.971, 3.984, 17.241], [2.596, 1.549, 18.521], [0.772, 2.803, 18.886], [8.238, 4.417, 14.994], [2.53, 1.418, 20.711], [2.532, 9.391, 20.909], [9.527, 1.774, 18.622], [9.638, 3.006, 16.759], [6.44, 2.945, 16.828], [0.781, 0.005, 21.196], [6.035, 1.415, 20.71], [7.634, 9.717, 17.266], [2.529, 6.669, 20.712], [2.109, 2.411, 16.805], [4.283, 5.254, 21.192], [5.594, 5.685, 16.702], [4.285, 6.62, 22.666], [9.185, 8.43, 17.725], [9.532, 9.389, 20.904], [4.284, 3.812, 22.719], [4.216, 7.966, 19.005], [6.034, 9.387, 20.904], [5.997, 1.881, 18.454], [9.825, 5.503, 16.996], [7.753, 5.766, 18.726], [0.782, 1.372, 22.671], [1.175, 3.95, 14.925], [9.745, 6.68, 18.526], [2.533, 2.667, 22.296], [2.57, 10.215, 17.169], [7.781, 9.064, 22.721], [0.78, 9.065, 22.721], [6.299, 8.264, 17.535], [2.608, 5.29, 17.062], [2.66, 6.637, 18.646], [2.532, 7.917, 22.297], [4.284, 9.062, 22.72], [0.783, 3.815, 22.723], [7.808, 0.32, 18.979], [7.783, 1.372, 22.67], [4.297, 5.442, 19.12], [4.282, 1.37, 22.665], [2.533, 4.14, 20.907], [9.532, 1.418, 20.714], [6.033, 7.916, 22.293], [9.532, 7.916, 22.294], [7.972, 9.744, 15.231], [9.504, 0.046, 15.147], [8.307, 7.211, 13.798], [2.527, 0.362, 14.325], [5.837, 0.266, 17.091], [0.364, 9.48, 15.343], [3.97, 5.926, 16.08], [9.498, 0.435, 16.976], [9.791, 1.452, 14.233]]}, "structure_after_r2SCAN": {"cell_angstrom": [10.5, 10.5, 28.0], "elements": "Si Si Si Si O Si O O O O O O O O Si O Si O O O O Si Si O Si O Si Si O Si O Si O O Si O O Si Si O Si O O O Si O Si O O O O O O O O Si O O O Si O O O O O O Si O O O Si O O O O Hf Hf Hf O O Hf O Hf O Hf O O Hf O O Hf Hf O O Hf Hf O O Hf Hf O O O O Hf O O Hf O Hf O O Hf O O O O O O O Hf O O O O Hf Hf O O O O O Hf Hf O O O O O O O O Hf Hf O Ge Rb Rb O O Ge O O", "tags": "101101010100101010011001100100000010100100011100110111110010110101011110122222222111122111122121111111221112212121212212111211212211122212122222111111111", "positions_angstrom": [[5.278, 10.116, 11.702], [0.029, 0.477, 6.268], [3.968, 2.182, 11.874], [1.888, 2.304, 9.914], [0.359, 4.674, 5.628], [9.405, 2.597, 11.061], [9.82, 3.483, 7.65], [8.645, 1.25, 11.542], [0.684, 6.24, 7.838], [6.837, 9.802, 11.913], [0.181, 1.954, 5.616], [3.672, 9.9, 7.92], [10.089, 7.623, 9.966], [10.15, 7.222, 5.639], [4.269, 3.938, 9.55], [7.643, 7.976, 5.717], [10.298, 6.234, 9.202], [6.54, 6.491, 7.515], [8.519, 3.264, 5.348], [4.987, 10.337, 10.129], [1.569, 9.101, 11.987], [5.299, 6.483, 8.527], [2.772, 0.63, 7.318], [3.353, 2.903, 13.196], [8.273, 10.217, 11.239], [7.267, 3.893, 7.57], [9.726, 9.904, 8.788], [2.444, 4.096, 13.823], [4.418, 3.445, 8.019], [9.18, 8.419, 6.144], [9.658, 9.838, 5.468], [4.358, 3.107, 6.449], [4.987, 6.878, 5.437], [2.139, 1.494, 8.546], [1.245, 5.99, 11.71], [1.559, 10.446, 6.476], [3.004, 8.577, 9.947], [0.732, 6.16, 6.208], [6.57, 6.749, 5.927], [5.338, 7.999, 9.094], [3.713, 6.039, 6.099], [9.44, 8.628, 7.763], [3.912, 6.239, 7.703], [4.846, 3.065, 10.827], [4.274, 9.206, 9.21], [4.271, 8.925, 12.249], [8.556, 4.02, 8.525], [9.779, 0.637, 7.712], [4.878, 0.982, 12.484], [0.205, 7.097, 12.247], [2.232, 6.563, 5.706], [0.345, 2.391, 10.337], [5.143, 5.329, 9.672], [9.32, 9.229, 12.008], [8.429, 3.266, 9.942], [0.133, 8.599, 11.221], [7.074, 5.351, 5.277], [8.817, 5.601, 8.848], [9.58, 3.421, 12.444], [9.993, 3.36, 6.039], [0.652, 5.384, 10.316], [2.693, 1.534, 11.114], [3.708, 4.437, 5.751], [0.339, 9.853, 9.951], [3.584, 1.677, 6.36], [1.539, 4.739, 12.674], [7.146, 3.866, 5.945], [2.654, 3.765, 9.793], [2.722, 6.727, 11.668], [8.299, 10.021, 9.636], [2.906, 8.329, 11.529], [5.812, 2.971, 5.715], [0.864, -0.364, 18.916], [0.996, 6.007, 22.584], [8.0, 6.007, 22.576], [4.499, -0.612, 21.106], [6.248, 2.053, 22.206], [7.999, -0.61, 21.108], [6.249, 3.523, 20.814], [9.751, 6.052, 20.621], [9.748, 2.052, 22.213], [1.266, 7.274, 18.206], [4.61, 8.799, 17.519], [8.129, 2.361, 18.769], [0.847, 8.964, 17.273], [6.25, 6.051, 20.621], [9.75, 3.524, 20.822], [6.044, 6.04, 18.506], [3.728, 7.096, 16.518], [3.568, 5.12, 14.405], [9.832, 2.959, 14.351], [7.999, 4.638, 21.103], [7.995, 3.2, 22.634], [1.114, 4.864, 18.978], [0.999, 4.64, 21.109], [8.071, 3.619, 17.004], [4.47, -0.402, 19.025], [4.418, 2.075, 18.584], [1.151, 3.449, 17.195], [2.788, 0.984, 18.427], [0.969, 2.219, 18.816], [8.311, 3.912, 15.018], [2.746, 0.804, 20.624], [2.748, 8.776, 20.822], [9.727, 1.18, 18.536], [9.816, 2.46, 16.692], [6.588, 2.407, 16.809], [0.997, -0.61, 21.109], [6.251, 0.8, 20.623], [7.848, 9.141, 17.141], [2.745, 6.054, 20.625], [2.306, 1.892, 16.722], [4.499, 4.639, 21.105], [5.746, 5.184, 16.6], [4.5, 6.005, 22.579], [9.397, 7.863, 17.618], [9.748, 8.775, 20.817], [4.5, 3.198, 22.632], [4.438, 7.402, 18.954], [6.25, 8.772, 20.817], [6.184, 1.274, 18.395], [10.041, 4.947, 16.933], [7.948, 5.186, 18.644], [0.998, 0.758, 22.584], [1.27, 3.575, 14.862], [9.959, 6.129, 18.441], [2.749, 2.052, 22.209], [2.779, 9.683, 17.11], [7.997, 8.449, 22.634], [0.996, 8.45, 22.634], [6.509, 7.703, 17.456], [2.8, 4.738, 16.984], [2.867, 6.084, 18.574], [2.748, 7.303, 22.21], [4.499, 8.447, 22.633], [0.999, 3.2, 22.636], [8.03, -0.292, 18.884], [7.999, 0.758, 22.583], [4.502, 4.873, 19.029], [4.498, 0.756, 22.578], [2.749, 3.525, 20.82], [9.748, 0.803, 20.627], [6.249, 7.301, 22.206], [9.748, 7.302, 22.207], [8.206, 9.172, 15.113], [9.716, -0.482, 15.016], [8.212, 6.688, 13.427], [2.67, 0.272, 14.378], [6.054, -0.303, 16.992], [0.625, 9.02, 15.227], [4.124, 5.449, 16.014], [9.701, -0.12, 16.863], [9.921, 0.989, 14.166]]}, "run_times": ["melt and quench of 2 cells with the learned potential PET-MAD, 64 runs (153 atoms): 1,929 to 5,661 s each on 4 vCPUs (AMD EPYC, Intel Xeon).", "r²SCAN relaxation, 128 runs (153 atoms): 96 to 841 s each on 16 vCPUs (AMD EPYC, Intel Xeon).", "HSE06 single point, 4 runs (153 atoms): 446 to 728 s each on 16 vCPUs (AMD EPYC, Intel Xeon)."]}